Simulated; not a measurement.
{"formula": "CsRbMoSe4", "space_group": "P2_1/m", "property": "effective masses", "method": {"name": "r²SCAN+rVV10 without spin–orbit coupling or phonons, as the bare bands' conductivity masses, averaged over each edge's carriers at 300 K", "program": "The DFT code and BoltzTraP2 26.3.1", "known_error": "In our tests against HSE06 with spin–orbit coupling, r²SCAN's mean masses were 8% off for the electrons of 12 semiconductors and 13% off for the holes of nine, which were mostly too light."}, "notes": ["A carrier's mass is the harmonic mean over directions.", "The distance to the next band is the least at one k-point, among the states within 0.1 eV of the edge.", "Coordinates of k are in the reciprocal axes of the conventional cell.", "The remaining notes are on the crystal's structure and ground state.", "The gap in r²SCAN+rVV10 is typically 20 to 30% too narrow, by our tests."], "structure": {"cell": {"a": 6.867, "b": 7.275, "c": 10.155, "beta": 108.59}, "sites": [["Cs", "2e", 0.2588, 0.25, 0.3872], ["Rb", "2e", 0.6908, 0.25, 0.9848], ["Mo", "2e", 0.117, 0.25, 0.773], ["Se", "2e", 0.1979, 0.25, 0.0143], ["Se", "2e", 0.7646, 0.25, 0.6668], ["Se", "4f", 0.2578, 0.5062, 0.7044]], "relaxed_in": "r²SCAN+rVV10", "starting_structure": "a calculated one from the Alexandria database"}, "values": {"electron_mass_mₑ": 2.4, "electron_masses_by_direction_mₑ": {"along b": 1.1, "at 2° from the normal to the ab plane": 5.0, "at 2° from a": 7.5}, "electron_density_of_states_mass_mₑ": 4.2, "effective_density_of_conduction_states_at_300_K_per_cm3": 2.2e+20, "conduction_bottom_at": "near k = (0.17, 0, 0.07)", "distance_to_the_next_conduction_band_eV": 0.0, "hole_mass_mₑ": 1.1, "hole_masses_by_direction_mₑ": {"along b": 0.59, "at 4° from a": 1.1, "at 4° from the normal to the ab plane": 20}, "hole_density_of_states_mass_mₑ": 2.4, "effective_density_of_valence_states_at_300_K_per_cm3": 9.2e+19, "valence_top_at": "zone-boundary point k = (0.5, 0, −0.5)", "distance_to_the_next_valence_band_eV": 0.0}, "ground_state": {"method": "r²SCAN+rVV10", "program": "dft", "energy_above_hull_meV_per_atom": 3, "magnetic_order": "none"}, "run_times": {"this_property": ["r²SCAN+rVV10 single point with band energies, 6 runs (14 atoms, 24 k-points): from 11 s (bands at 16 k-points) to 34 s (bands at 320 k-points) on 16 vCPUs, summing to 2.3 min.", "r²SCAN+rVV10 single point with band energies (14 atoms, 24 k-points, bands at 1 k-point): 11 s on 4 vCPUs (Intel Xeon).", "BoltzTraP2, band interpolation and Boltzmann transport (14 atoms, 8 bands, 546 irreducible k-points): 22 s on 4 vCPUs (AMD EPYC).", "Together these used 39 vCPU-minutes."]}}